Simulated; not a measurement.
{"formula": "SrSeBr", "space_group": "Cmce", "property": "plasma frequency and Fermi velocity", "method": {"name": "r²SCAN+rVV10", "program": "The DFT code and BoltzTraP2 26.3.1", "known_error": "In our tests on 28 metals, its plasma frequencies missed the measured ones by 13% in the median and were mostly too high, most of all in the magnets Fe and FeSn, at 1.7 and 2.6 times the measured."}, "notes": ["BoltzTraP2 interpolated the bands from 13107 irreducible k-points. The sums over the Fermi surface are at 300 K, without spin–orbit coupling. The plasma frequency is Drude's, unscreened. All electrons are taken to have one mean free path λ, which isn't calculated. Correlations that make electrons heavier are left out."], "caution": "Some of these results are doubtful; see the notes after them.", "values": {"plasma_frequency_eV": 3.79, "rms_fermi_velocity_1e5_m_per_s": 10.3, "resistivity_times_mean_free_path_1e-16_ohm_m2": 42.6, "lowest_plasma_frequency_eV": 0.04, "highest_plasma_frequency_eV": 6.36, "resistivity_times_mean_free_path_along_best_axis_1e-16_ohm_m2": 17.2, "resistivity_times_mean_free_path_along_worst_axis_1e-16_ohm_m2": null}, "structure": {"cell": {"a": 5.508, "b": 16.507, "c": 7.952}, "sites": [["Sr", "8f", 0, 0.1238, 0.0359], ["Se", "8e", 0.25, 0.4809, 0.25], ["Br", "8f", 0, 0.1972, 0.4023]], "relaxed_in": "r²SCAN+rVV10", "starting_structure": "a calculated one from the Alexandria database"}, "ground_state": {"method": "r²SCAN+rVV10", "program": "dft", "energy_above_hull_meV_per_atom": 50, "magnetic_order": "none"}, "notes_on_the_results": {"notes": ["The plasma frequency is 6.36 eV along a, 1.62 along c and 0.04 along b, with a root mean square of 3.79. On their own k-mesh, these sums have 0.16 states per eV and atom at the Fermi level.", "The resistivity times λ is 17.2 × 10⁻¹⁶ Ω m² along a, 80.7 along c and over 100000 along b, with a harmonic mean of 42.6. A product of over 999 isn't given as a value, since it is only rough, and the k-mesh's noise can make it far too low.", "A plasma frequency under 0.2 eV may be mostly the k-mesh's noise.", "Its free electrons move almost only along one direction. Such a metal often opens a gap by a Peierls distortion, which needs a larger cell or less symmetry than the relaxation allows."]}, "run_times": {"this_property": ["r²SCAN+rVV10 single point with band energies, 24 runs (12 atoms, 144 k-points): from 12 s (bands at 45 k-points) to 99 s (bands at 1,456 k-points) on 16 vCPUs (Intel Xeon), summing to 22 min.", "BoltzTraP2, band interpolation and Boltzmann transport, 5 runs (12 atoms, 4 bands): from 4 s (45 irreducible k-points) to 14 s (1,734 irreducible k-points) on 4 vCPUs, summing to 36 s.", "BoltzTraP2, band interpolation and Boltzmann transport, 2 runs (12 atoms, 4 bands): 66 s (4,632 irreducible k-points) and 12 min (13,107 irreducible k-points) on 32 vCPUs.", "Together these used 13 vCPU-hours."]}}